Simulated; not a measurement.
{"material": "amorphous In₆₂Ge₁₈Sn₁₃Zn₇ oxide", "nominal_atomic_percent": {"Ge": 6.87, "In": 23.66, "O": 61.83, "Sn": 4.96, "Zn": 2.67}, "how_its_cells_were_made": "The learned potential PET-MAD-S 1.6 cooled 6 melts of about 101 atoms (starting temperature 3000 to 3600 K) at 66 to 200 K/ps, with its pressure corrected to DFT's, to 45% of their starting temperature, and then to 300 K in a few ps. VASP, in r²SCAN+rVV10 without spin, then relaxed each glass's atoms and volume at 0 K. Springs kept the hot anions from pairing. So fast a quench leaves more disorder than a real glass has, and the composition may really crystallise or unmix.", "cell": "Number 5 of 6. One cell's values scatter about the glass's.", "atoms_in_the_cell": {"Ge": 7, "In": 24, "O": 63, "Sn": 5, "Zn": 3}, "structure": {"method": "A learned potential's quench, last relaxed in r²SCAN+rVV10 by our DFT code.", "cubic_cell_side_angstrom": 11.009, "positions_angstrom": {"Ge": [[8.22, 7.39, 9.64], [9.18, 3.37, 4.9], [5.32, 8.49, 4.28], [5.07, 10.64, 6.23], [4.19, 10.84, 0.52], [7.57, 10.3, 8.45], [5.05, 2.83, 0.57]], "In": [[3.85, 7.82, 10.25], [0.62, 1.74, 5.99], [10.7, 9.77, 3.67], [6.04, 5.18, 9.53], [7.59, 0.44, 0.52], [9.16, 5.73, 7.2], [1.24, 10.28, 0.67], [5.53, 2.37, 4.27], [5.68, 1.79, 8.33], [8.81, 3.41, 9.52], [9.5, 8.84, 6.5], [7.96, 0.63, 5.29], [3.46, 4.09, 5.72], [2.3, 5.0, 10.93], [2.58, 10.0, 7.85], [4.63, 7.17, 6.9], [4.84, 5.33, 3.03], [0.54, 4.8, 3.3], [7.83, 3.94, 1.85], [2.22, 7.4, 2.27], [6.27, 7.89, 1.41], [8.41, 6.74, 3.74], [2.48, 2.49, 2.57], [2.39, 1.72, 9.47]], "O": [[7.71, 2.46, 4.25], [8.55, 7.15, 5.75], [1.29, 5.68, 1.54], [0.16, 5.84, 6.58], [4.05, 5.78, 10.07], [7.04, 3.33, 8.44], [6.95, 5.84, 2.38], [4.09, 8.53, 8.35], [9.26, 1.34, 10.19], [3.53, 1.55, 4.07], [2.94, 0.33, 1.71], [6.79, 0.11, 7.06], [5.45, 1.03, 0.91], [0.89, 1.28, 10.91], [6.79, 8.26, 3.41], [1.95, 3.19, 6.81], [2.81, 5.92, 6.75], [7.62, 9.46, 0.84], [5.79, 5.69, 7.54], [4.24, 6.88, 1.79], [8.18, 5.67, 9.09], [9.86, 7.95, 2.84], [5.05, 2.7, 6.5], [1.21, 0.69, 7.91], [10.98, 3.53, 4.9], [4.3, 0.29, 7.68], [5.85, 0.35, 4.79], [1.79, 3.63, 9.49], [9.48, 3.81, 0.43], [4.45, 7.03, 4.73], [2.8, 4.28, 3.69], [3.08, 10.8, 10.13], [5.36, 4.45, 4.79], [9.22, 10.48, 7.88], [6.74, 0.3, 9.61], [6.68, 7.01, 10.59], [6.47, 3.76, 0.04], [0.21, 9.77, 9.93], [9.26, 4.66, 3.41], [10.39, 10.72, 1.67], [9.52, 1.83, 5.97], [4.37, 9.52, 3.25], [8.97, 9.99, 4.82], [3.4, 3.41, 0.95], [0.5, 2.84, 2.26], [5.71, 8.96, 5.98], [1.62, 9.34, 2.75], [1.43, 8.27, 7.82], [10.19, 3.92, 8.08], [3.33, 10.04, 5.74], [1.93, 8.16, 0.12], [1.41, 6.64, 4.09], [0.34, 8.87, 5.52], [4.83, 9.24, 0.45], [4.42, 2.39, 9.88], [5.61, 3.28, 2.33], [9.7, 7.61, 8.27], [1.02, 0.44, 4.37], [8.23, 4.42, 5.93], [8.41, 1.8, 1.8], [1.03, 6.01, 9.46], [9.59, 7.62, 10.78], [7.29, 8.6, 8.63]], "Sn": [[2.83, 10.65, 3.85], [0.32, 7.84, 9.55], [10.28, 1.93, 0.96], [1.39, 7.24, 5.98], [1.04, 4.63, 7.94]], "Zn": [[9.39, 8.89, 1.25], [6.44, 4.15, 6.54], [10.56, 0.36, 9.07]]}}, "density": {"method": "The volume that VASP's r²SCAN+rVV10 gave after the learned potential's quench.", "known_error": "It was 4% from the measured density (root mean square) in 45 oxide glasses and dense films.", "g_per_cm3": 6.3}, "thermal_conductivity": {"method": "Calculated by the harmonic theory of Allen and Feldman, in r²SCAN+rVV10 without spin, by our plane-wave PAW DFT code. That relaxed the cell's atoms again at its volume, to 0.003 eV/Å, and found its force constants by perturbation theory, at 500 eV and Γ. They were interpolated to 4×4×4 wavevectors, with the long-ranged forces of the Born charges. A mode's diffusivity sums its couplings to the others by the heat flux, and we gave that sum's delta function a Gaussian's standard deviation of 1 meV, which is four spacings of the lower half of the modes. The modes have Bose–Einstein statistics, and the structure is frozen at every temperature. Anharmonicity, the long free paths of sound waves, any electrons' heat and a film's interfaces are left out.", "known_error": "It usually reads low, and it failed its check on films. For about 55 bulk oxide glasses at room temperature, it gave a median 0.8 of the measured value, and 0.65 to 1.1 for eight in ten. About a quarter of those were measured as diffusivities, which we multiplied by our own heat capacities. For 19 oxide and nitride films the median was 0.8 too, but that range was 0.5 to 1.6, and it predicted the changes between one laboratory's films no better than assuming none. In–Zn and In–Ga–Zn oxides read 0.45 to 0.75, and no oxide of Hf or Zr could be checked. Other temperatures are nearly unchecked, and the cold values can be much lower still, as Si₃N₄'s was at 100 K.", "at_300_k_w_per_m_k": 0.733, "along_x_y_and_z_at_300_k_w_per_m_k": [0.696, 0.753, 0.748], "by_temperature_w_per_m_k": {"100 K": 0.43, "150 K": 0.552, "200 K": 0.635, "250 K": 0.693, "300 K": 0.733, "400 K": 0.782, "500 K": 0.809, "600 K": 0.824}}, "dielectric_response": {"method": "Perturbation theory in r²SCAN+rVV10 by our DFT code, on a shifted 2×2×2 mesh, with the ions' part from the harmonic modes at Γ. One soft mode can dominate that part in a cell.", "known_error": "These weren't themselves checked against measurements. In 356 oxide cells both constants were a median 2% above those of a method in VASP, whose static constant erred by about 25% against measured oxides. That one was 1.6 to 1.8 times too high for five of nine films with much La or Zr, and only 0.4 to 0.6 of the four highest measured constants, those of Nb₂O₅, SrTa₂O₆, LaLuO₃ and a bismuth borate.", "electronic_dielectric_constant": 4.19, "static_dielectric_constant": 14.0, "mean_born_charges_e": {"Ge": 3.52, "In": 3.28, "O": -2.06, "Sn": 3.95, "Zn": 2.16}}, "notes_on_the_results": {"remarks": ["1 of the 6 melts showed Bragg peaks at first, and ended amorphous only when cooled again, faster."]}, "run_times": ["r²SCAN+rVV10 relaxation, perturbation theory with a field and Allen–Feldman sums in our DFT code (102 atoms): 714 s on 16 vCPUs (AMD EPYC)."]}